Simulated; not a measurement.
{"formula": "Zr10Si7", "space_group": "P-31m", "property": "surface energy and work function", "of": {"face": "(0 0 0 1)", "termination": "half a plane of Zr, with Zr3Si3 at 1.40 Å beneath it as cut"}, "method": {"name": "r²SCAN on a slab", "program": "dft", "known_error": "In our r²SCAN tests, work functions were 0.2 eV too low on average and up to 0.7 (37 faces of 16 crystals), and five elements' mean surface energies within 21% of measurement; compounds' are untested."}, "notes": ["The surface stress is rough: in our test on one face of a metal, it went from 0.8 to 1.9 N/m with the mesh and the thickness.", "The cut leaves half of one plane on each side, and a face that ends in a whole plane can have very different values.", "The cut breaks 24.6 Zr–Zr (2.83 to 3.48 Å) and 21.1 Zr–Si (2.89 to 2.98 Å) bonds per nm², for the two new faces together.", "The slab is bare and stoichiometric. A learned potential (PET-OMat) chose its cut and starting positions, from which r²SCAN relaxed it. A reconstruction may have been missed, and no other thickness was tried."], "values": {"surface_energy_J_per_m2": 1.76, "work_function_eV": 3.18, "tensile_surface_stress_averaged_over_directions_N_per_m": 1.0, "outer_atoms_move_out_from_slab_middle_A": {"Zr": -0.11}}, "structure": {"cell": {"a": 8.102, "c": 5.665}, "sites": [["Zr", "2c", "1/3", "2/3", 0], ["Zr", "2d", "1/3", "2/3", 0.5], ["Zr", "6k", 0.2639, 0, 0.2581], ["Si", "1a", 0, 0, 0], ["Si", "6k", 0.3893, 0, 0.7533]], "relaxed_in": "r²SCAN", "starting_structure": "a guess, made by putting other elements into another crystal's structure, and relaxing or resizing it with learned potentials", "slab": {"atoms": 68, "thickness_A": 11.3, "surface_cell": {"a": 8.1, "b": 14.03, "gamma": 90.0}}}, "ground_state": {"method": "r²SCAN", "program": "dft", "energy_above_hull_meV_per_atom": 77, "magnetic_order": "none"}, "notes_on_the_results": {"notes": ["Another cut of this face gives 1.75 J/m², as the mean of its two sides."]}, "run_times": {"this_property": ["The learned potential PET-OMat, first guess at the structure, which DFT may not use (17 atoms): 7 s on 4 vCPUs (Intel Xeon).", "The learned potential PET-OMat, screening and relaxations of candidate slabs, 3 runs (at most 112 atoms): from 60 s (1 face) to 2.4 min (13 faces) on 16 vCPUs, summing to 4.9 min.", "r²SCAN relaxation in a fixed cell, 4 runs (cell with vacuum): from 16 s (34 atoms, 25 k-points, 5 steps) to 2.0 min (51 atoms, 20 k-points, 6 steps) on 16 vCPUs, summing to 4.5 min.", "r²SCAN single point, 8 runs: from 17 s (17 atoms, 588 k-points) to 2.4 min (68 atoms, 28 k-points, cell with vacuum) on 16 vCPUs (Intel Xeon), summing to 10 min.", "Together these used 5.2 vCPU-hours.", "These runs were for 4 cuts of its faces together."]}}